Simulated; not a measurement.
{"formula": "Sc5Si4", "space_group": "Pnma", "property": "magnetic ground state among collinear orders", "method": {"name": "r²SCAN", "program": "dft", "known_error": "On metals with no moment on V to Ni or in an f shell in our tests, it told rightly whether a magnet has a net moment or is an antiferromagnet in 4 of 7, gave moments to 7 of 18 that have no magnetic order, and made weak magnets' moments several times too large. Its competing phases and elements may have used any of our builds. Put on one zero, their energies agreed within 0.13 meV per atom in nine of ten, but about one magnetic run in fifty ended in another state."}, "notes": ["The moments are spins alone, and a site's is that within a sphere whose radius is about 0.4 of its atom's shortest bond.", "A label such as Sc1 counts that element's sites, in the structure's order.", "The polarisation is averaged over about 0.1 eV."], "caution": "Some of these results are doubtful; see the notes after them.", "structure": {"cell": {"a": 6.923, "b": 13.661, "c": 7.217}, "sites": [["Sc", "4c", 0.1546, 0.25, -0.0064], ["Sc", "8d", -0.0177, 0.0972, 0.6818], ["Sc", "8d", 0.1746, 0.625, 0.8235], ["Si", "4c", 0.0259, 0.25, 0.3957], ["Si", "4c", 0.2778, 0.25, 0.6338], ["Si", "8d", 0.1568, 0.0395, 0.0305]], "relaxed_in": "r²SCAN", "starting_structure": "a calculated one from the Materials Project"}, "values": {"magnetic_order": "ferromagnetic", "kind_of_order_is_decided_in_this_method": false, "net_moment_μB_per_formula_unit": 1.32, "magnetisation_T": 0.09, "site_moments_μB": {"Sc1": 0.18, "Sc2": 0.16, "Sc3": 0.11}, "spin_polarisation_at_fermi_level_percent": 27, "list_of_orders": [{"order": "parallel spins", "energy_meV_per_magnetic_atom": 0}, {"order": "no moments", "energy_meV_per_magnetic_atom": 3.1}]}, "ground_state": {"method": "r²SCAN", "program": "dft", "energy_above_hull_meV_per_atom": 21}, "notes_on_the_results": {"notes": ["By their coarse meshes of k-points, the list's energies can be several meV off.", "The magnetic order is undecided, since the lowest states are too close to rank with confidence. One of them has no moments, and the values are for another. DFT often gives a metal weak moments that the real one lacks, so this one's may not be real.", "No state is clearly lower than this one, of those found from 60 collinear starts. The list's distances and energies, per Sc, are from rougher runs with fewer k-points, on the structure relaxed from parallel spins. With the two compared states relaxed and with the full k-points, the best other state lies 2.3 meV per Sc higher. One rougher run, whose opposed spins are slight within the atomic spheres, ended 2.1 meV per Sc above parallel spins, and isn't counted among the other states."]}}